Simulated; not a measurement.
{"formula": "ZrNiRu2B", "space_group": "P4/mmm", "property": "magnetocrystalline anisotropy and orbital moments", "method": {"name": "r²SCAN with spin–orbit coupling, in the projected form, by second variation, summed by tetrahedra, without the spins' canting", "program": "dft", "known_error": "On 20 ferromagnetic metals in our tests, given their measured structures and orders, it had the measured easy direction for 16 and the anisotropy constant within a factor of two for 10, but another order can reverse its sign. r²SCAN has no unique form for spins that can tilt. On 60 random magnets with small cells, in the DFT code but with smearing, older PAW data and coarser k-meshes, the spin–orbit part in its multicollinear form, which we trust less, differed from the projected form's by a median of 21%, and had the other sign for 6."}, "notes": ["The anisotropy is for 0 K, and includes the dipolar energy. We haven't tested the orbital moments against measurements."], "caution": "Some of these results are doubtful; see the notes after them.", "values": {"anisotropy_constant_MJ_per_m3": 0.029, "anisotropy_energy_meV_per_magnetic_atom": 0.0039, "easy_axis": "c", "direction_is_clear_of_the_k_point_error": true, "spin_magnetisation_T": 0.16, "orbital_moments_μB": {"spins along c": {"Zr": -0.005, "Ni": 0.012, "Ru": 0.011}, "spins along a": {"Zr": -0.003, "Ni": 0.006, "Ru": 0.018}}}, "structure": {"cell": {"a": 4.136, "c": 3.844}, "sites": [["Zr", "1a", 0, 0, 0], ["Ni", "1c", 0.5, 0.5, 0], ["Ru", "2e", 0, 0.5, 0.5], ["B", "1d", 0.5, 0.5, 0.5]], "relaxed_in": "r²SCAN", "starting_structure": "a calculated one from the Alexandria database"}, "ground_state": {"method": "r²SCAN", "program": "dft", "energy_above_hull_meV_per_atom": 25, "magnetic_order": "ferromagnetic"}, "notes_on_the_results": {"notes": ["Spin–orbit coupling is added to the collinear state by second variation. In r²SCAN the spin moments within atomic spheres are Zr −0.08, Ni 0.38, Ru 0.31 μB. The magnetic atoms are taken to be those of Ni and Ru.", "The easy axis is c. Spins at right angles to it, along a, cost 0.0039 meV per magnetic atom more, so K = 0.0288 MJ/m³, to within about 0.0140 from the k-points and how they are summed.", "In meV per magnetic atom, the energy along a less that along c is made of +0.0040 from spin–orbit coupling in second variation with smearing, +0.0001 from removing the smearing and −0.0002 from the dipolar fields between the atoms (without a sample's shape). Half the change in each element's spin–orbit energy is Zr −0.0021, Ni +0.0197, Ru −0.0153, B +0.0000. That splits what two elements cause together equally between them, and would add up to the first part if second order were exact.", "Orbital moments are means over a site's atoms, projected on orthogonalised (Löwdin) atomic orbitals, in second variation, and positive where parallel to the atom's spin.", "The anisotropy field 2|K|/M would be 0.44 T and the hardness 1.17, but no field, magnetic hardness or energy product is given as a value where μ₀M is under 0.2 T.", "The elements' parts nearly cancel, so second variation may be far off a self-consistent result.", "The dipolar part is summed over the spin density of the run without spin–orbit coupling. It leaves out each atom's field on itself, taking an atom to be all the points that lie nearest to it. With touching spheres as the atoms, it would be +0.0000 meV per magnetic atom, in place of −0.0002.", "In its projected form, r²SCAN sees the spin density only along the direction that is being tested, so a tilt of the spins away from that direction has no exchange field. Symmetry lets the spins cant when they lie along some of these directions. The projected form leaves out the energy of that canting, which can exceed the whole anisotropy, and reverse its sign.", "The finest k-mesh has 5,488 points. The directions' energies are summed on it by tetrahedra, which have no smearing but converge more slowly with the k-mesh. The density, the spin and orbital moments and the elements' shares have a Gaussian smearing of 0.1 eV. The PAW data and the cutoff, of 528 eV, are the defaults of the DFT code.", "The remaining notes are on the crystal's structure and ground state.", "DFT often gives a metal weak moments that the real one lacks, so this one's may not be real."]}, "run_times": {"this_property": ["r²SCAN single point (5 atoms, 686 k-points, spin-polarised): 20 s on 4 vCPUs (Intel Xeon).", "NumPy and SciPy, dipolar sum over the spin density: 3 s on 4 vCPUs (Intel Xeon).", "r²SCAN single point with force-theorem magnetic anisotropy, continued from the converged state (5 atoms, 686 k-points, 5,488-point k-mesh for the non-self-consistent bands, spin-polarised): 2.6 min on 4 vCPUs (Intel Xeon).", "Together these used 12 vCPU-minutes."]}}